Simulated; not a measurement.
{"material": "P4₁2₁2 SiO₂(101) on monolayer MoS₂", "what": "A dielectric film's permittivity, and the inverse capacitance of its ideal interface, calculated in r²SCAN+rVV10", "check_against_measurements": "The interface capacitance from this method failed its check against measurements, so it is only an ideal, abrupt interface's and shouldn't be taken for a real device's. On six measured capacitors it did worse than guessing, being about 60 m²/F too low for two of amorphous Al₂O₃, for which sapphire stood in, and from 7 too low to 9 too high for the others. The permittivities were far better than guessing, but also missed the bars that were set beforehand: the static one through a few crystals with soft modes, and the electronic one narrowly.", "cell": {"method": "Both lattices are from r²SCAN+rVV10 in VASP, and the channel is strained to fit the film. This is the pair's smallest fit, whose faces needn't be those that would grow. The learned potential PET-MAD, with D3's dispersion, relaxed 32 placings and chose the endings and how the two lie, on a thicker channel that was then cut to one layer. r²SCAN+rVV10 in our DFT code then relaxed the stack to 0.01 eV/Å, within any symmetry that it nearly had, and with the channel's furthest plane of atoms held where that potential left it. The DFT runs have no spin. It wasn't searched for unstable modes, and nothing tests whether the two would react.", "film": {"bulk_lattice_lengths_A": [4.954, 4.954, 6.855], "atoms": 216, "thickness_between_outer_atoms_A": 23.5, "plane_at_the_interface_before_relaxing": "3 O"}, "channel": {"bulk_lattice_lengths_A": [3.175, 3.175, 12.402], "atoms": 42, "thickness_between_outer_atoms_A": 3.5, "plane_at_the_interface_before_relaxing": "14 S", "strain_in_the_plane": "+2.1% and +0.7%"}, "shortest_distance_across": "2.34 Å, from the channel's S to the film's O"}, "warnings": ["The film meets the channel with a bare cut of its crystal, whose atoms lack neighbours. A real, passivated face may lie further off, and each Å of vacuum adds 11.3 m²/F."], "definitions": "The permittivity is along the film's normal. For a film of thickness t, 1/C per area is t/(ε ε₀) plus this one interface's inverse capacitance, and a capacitor's other interface adds its own. t counts from where the film would begin if all its atoms had the density of its middle, and each Å by which that plane is moved into the film adds 11.29/ε m²/F. A negative value only means that the film acts thinner than t. The added oxide thickness is the same quantity in Å of SiO₂. The channel's quantum capacitance is left out, and is a further term in series, which can be far larger. Here t counts from 1.15 Å above the channel's highest atom. Our DFT code's own output counts t from the input's dielectric_boundary, midway between the two sides, so it prints another value.", "with_relaxed_ions": {"method": "r²SCAN+rVV10, on 3×3 k-points with 0.026 eV of Fermi–Dirac smearing. A charged sheet over the film draws in 3×10¹² electrons per cm², and the values come from a straight line through the potential's change in the film. The ions relax in its field, at 0 K, with the film free along its normal and in shear but clamped in its plane. Constant forces cancel those that the first relaxation left.", "program": "Our DFT code (PAW, 500 eV)", "known_error": "The permittivity was a median of 4% from measurements at room temperature, on 39 crystals, but four of the five measured above 30 came out 18 to 110% too high. The inverse capacitance failed its check, and in trials on about 40 stacks a thicker film, a tighter relaxation or an electrode's finer k-mesh moved it by up to 0.8 m²/F, but for one that then fell into another structure.", "warnings": ["Some of these results are doubtful; see the notes after them."], "errors_from_the_lines_bend_and_any_leak_alone": {"permittivity": 0.09, "inverse_capacitance_m2_per_F": 0.8}, "static_permittivity": 4.08, "inverse_interface_capacitance_m2_per_F": -3.0, "added_oxide_thickness_A": -1.0, "notes_on_the_results": {"warnings": ["The gate stack's results may be inaccurate because the permittivity varies by 2.3% near the middle of the film. Use a thicker film of one material."]}}, "with_frozen_ions": {"method": "r²SCAN+rVV10, on 3×3 k-points with 0.026 eV of Fermi–Dirac smearing. A charged sheet over the film draws in 3×10¹² electrons per cm², and the values come from a straight line through the potential's change in the film. The ions are frozen.", "program": "Our DFT code (PAW, 500 eV)", "known_error": "The permittivity was 5% too high on average, against 36 measured crystals. This inverse capacitance wasn't compared with measurements. A k-mesh twice as fine moved it by up to 0.3 m²/F on ten electrodes. VASP repeated it within 0.5 on five of the six stacks that had a value in both codes.", "errors_from_the_lines_bend_and_any_leak_alone": {"permittivity": 0.02, "inverse_capacitance_m2_per_F": 0.6}, "electronic_permittivity": 2.25, "inverse_interface_capacitance_m2_per_F": 1.2, "added_oxide_thickness_A": 0.4}, "bulk_crystal": {"method": "The dielectric response of the film's bulk crystal in r²SCAN+rVV10, along the film's normal, at 0 K and in a fixed cell", "program": "our DFT code", "known_error": "Against measurements, the electronic value was 5% too high on average (41 crystals). The static one was a median of 5% off (43), but up to 60% too high where a mode is soft, and over three times too high in rutile.", "pressure_at_this_lattice_GPa": -0.6, "static_permittivity": 4.01, "electronic_permittivity": 2.25}, "structure": {"about": "As relaxed above. The first 216 atoms are the film's.", "cell_in_the_plane_A": [[0.0, 8.458], [-14.861, 0.0]], "symbols": "O Si O O Si O O Si O O Si O O Si O O Si O O Si O O Si O O Si O O Si O O Si O O Si O O Si O O Si O O Si O O Si O O Si O O Si O O Si O O Si O O Si O O Si O O Si O O Si O O Si O O Si O O Si O O Si O O Si O O Si O O Si O O Si O O Si O O Si O O Si O O Si O O Si O O Si O O Si O O Si O O Si O O Si O O Si O O Si O O Si O O Si O O Si O O Si O O Si O O Si O O Si O O Si O O Si O O Si O O Si O O Si O O Si O O Si O O Si O O Si O O Si O O Si O O Si O O Si O O Si O O Si O O Si O O Si O O Si O O Si O O Si O O Si O S Mo S S Mo S S Mo S S Mo S S Mo S S Mo S S Mo S S Mo S S Mo S S Mo S S Mo S S Mo S S Mo S S Mo S", "positions_A": "-4.83 1.20 33.32; -5.34 2.61 32.57; -5.24 4.24 33.03; -9.59 2.50 32.59; -8.36 7.10 33.01; -4.91 7.08 32.72; -7.23 6.03 32.91; -5.65 5.69 32.39; -6.96 2.44 32.43; -8.15 0.18 33.00; -8.33 1.65 32.18; -5.74 5.57 30.78; -8.47 1.14 30.66; -6.37 5.77 29.31; -6.78 7.32 29.05; -10.22 5.44 28.67; -8.92 1.45 29.14; -5.02 0.61 28.21; -7.61 1.22 28.22; -6.51 0.06 27.99; -7.71 4.88 29.27; -9.44 2.96 28.94; -8.99 4.42 28.41; -6.68 7.99 26.48; -8.62 4.40 26.86; -6.20 -0.15 24.97; -5.66 1.37 24.79; -9.84 -1.01 25.07; -8.62 4.23 25.26; -5.15 3.98 25.07; -7.61 3.05 24.83; -6.08 2.87 24.37; -7.46 8.04 23.98; -8.11 5.58 24.55; -8.69 6.99 24.04; -5.87 3.12 22.79; -9.35 6.84 22.58; -5.77 2.56 21.30; -6.05 3.75 20.26; -9.41 1.89 21.70; -9.02 6.69 21.00; -5.40 6.29 20.00; -7.82 5.63 20.81; -6.59 5.22 19.86; -6.87 1.40 21.13; -8.63 -0.33 20.40; -8.38 1.24 20.62; -7.08 5.19 18.32; -8.57 2.00 19.20; -6.36 5.28 16.88; -6.39 6.78 16.32; -9.55 4.95 16.18; -8.94 1.35 17.77; -5.35 0.60 17.25; -7.90 0.18 17.39; -6.60 -0.08 16.48; -7.08 4.26 15.85; -8.92 2.47 16.63; -8.61 3.73 15.68; -6.75 0.57 15.01; -8.88 3.26 14.16; -6.38 -0.08 13.56; -6.54 1.16 12.48; -9.83 7.85 12.94; -9.15 3.68 12.61; -5.30 3.57 12.36; -7.82 3.32 11.72; -6.41 2.59 11.80; -7.37 7.12 13.31; -9.32 5.28 12.61; -8.69 6.81 12.36; -8.29 -1.42 10.88; -2.33 2.17 33.73; -1.54 3.20 32.89; -1.85 4.82 33.21; -4.61 2.63 31.12; -3.85 8.38 32.82; -0.13 6.69 32.88; -2.58 7.47 33.41; -1.74 6.31 32.65; -1.97 3.01 31.29; -3.23 0.46 31.43; -3.13 1.98 30.87; -1.97 6.33 31.04; -2.87 1.75 29.31; -1.83 5.95 29.48; -2.15 7.21 28.52; -5.32 5.34 28.18; -3.74 1.56 27.99; -0.27 0.53 28.30; -2.68 0.85 26.99; -1.50 -0.16 27.51; -2.89 4.80 29.06; -4.26 3.02 27.56; -3.93 4.58 27.84; -0.94 7.67 26.13; -3.29 5.13 26.46; -1.05 -0.19 24.62; -0.72 1.39 24.61; -4.97 -1.13 24.66; -3.60 4.43 25.02; -0.22 3.96 24.87; -2.69 3.14 24.72; -1.18 2.87 24.18; -2.51 8.05 23.96; -3.28 5.52 23.86; -3.74 7.05 23.66; -1.14 3.05 22.58; -4.26 7.27 22.15; -0.84 2.61 21.06; -1.05 3.87 20.07; -4.32 1.94 21.03; -4.02 6.83 20.62; -0.30 6.29 20.77; -2.87 5.70 20.55; -1.40 5.44 19.94; -1.82 1.42 20.58; -3.59 -0.33 19.78; -3.31 1.25 19.98; -1.38 5.91 18.40; -3.45 1.92 18.52; -1.14 5.53 16.85; -1.12 6.86 15.92; -4.81 4.82 17.04; -3.91 1.29 17.09; -0.33 0.70 17.01; -2.86 0.19 16.56; -1.37 -0.01 15.99; -2.27 4.51 16.34; -3.95 2.51 16.03; -3.79 4.11 16.00; -1.19 0.66 14.53; -4.18 4.58 14.52; -1.13 0.31 12.95; -0.98 1.69 12.07; -4.83 7.90 13.65; -4.04 4.41 12.94; -0.29 4.27 11.88; -2.75 3.50 12.56; -1.44 3.18 11.73; -2.43 7.96 12.50; -3.85 5.83 12.27; -3.98 7.46 12.32; -4.72 -0.44 11.06; -11.41 1.67 34.40; -11.12 2.65 33.27; -11.16 4.32 33.55; -14.74 3.07 32.78; -13.69 7.52 32.96; -9.81 6.56 33.16; -12.37 6.69 33.10; -11.13 5.66 32.74; -12.21 2.56 31.98; -13.74 0.59 32.84; -13.73 2.06 32.05; -11.07 5.52 31.15; -14.26 1.62 30.57; -11.50 5.71 29.60; -12.01 7.23 29.40; -15.17 5.47 29.17; -14.14 1.60 28.97; -10.09 0.43 28.72; -12.61 1.21 28.59; -11.60 -0.01 28.39; -12.69 4.69 29.26; -14.51 3.04 28.34; -14.07 4.58 28.41; -11.67 7.89 26.87; -13.83 5.09 26.89; -11.14 -0.13 25.41; -10.74 1.43 25.42; -14.83 -0.96 23.72; -13.66 4.48 25.40; -10.11 3.89 24.74; -12.60 3.26 25.40; -11.26 2.76 24.65; -12.31 8.11 24.32; -13.08 5.62 24.41; -13.29 7.02 23.65; -11.58 2.42 23.10; -12.92 6.86 22.09; -10.95 2.39 21.62; -11.06 3.88 21.02; -14.21 2.02 20.97; -13.60 6.70 20.63; -10.32 6.22 20.20; -12.82 5.52 19.85; -11.29 4.97 19.86; -11.74 1.38 20.63; -13.52 -0.35 19.83; -13.21 1.23 19.98; -10.94 4.31 18.42; -13.35 1.89 18.50; -10.93 5.10 17.00; -11.21 6.63 17.43; -14.56 4.82 16.74; -13.71 1.34 17.01; -10.41 0.68 17.92; -12.65 0.19 16.61; -11.15 -0.32 16.90; -12.06 4.56 15.99; -13.67 2.51 15.90; -13.56 4.11 15.70; -10.27 -0.34 15.54; -13.95 4.56 14.19; -10.87 -0.14 14.06; -11.30 1.44 13.91; -14.66 7.91 12.66; -13.68 4.53 12.59; -10.36 2.76 11.97; -12.83 3.16 12.32; -11.73 1.96 12.43; -12.26 7.47 13.93; -13.10 5.96 12.05; -13.09 7.58 12.54; -12.39 0.51 11.82; -7.52 5.13 6.09; -6.17 6.35 7.69; -7.65 5.17 9.17; -5.39 2.74 6.28; -4.05 3.93 7.91; -5.64 2.66 9.44; -6.43 8.19 6.13; -5.11 0.90 7.81; -6.62 8.15 9.21; -2.29 3.34 6.34; -0.81 4.54 7.80; -2.12 3.30 9.47; -3.33 0.32 6.34; -1.87 1.50 7.81; -3.31 0.29 9.34; -4.35 5.66 6.23; -2.97 6.93 7.81; -4.46 5.80 9.32; -14.03 3.94 6.13; -12.51 5.15 7.58; -13.81 3.94 9.18; -0.22 0.93 6.16; -13.58 2.12 7.62; -0.03 0.89 9.23; -1.23 6.29 6.21; -14.64 7.55 7.67; -1.14 6.38 9.31; -10.76 4.57 6.00; -9.34 5.77 7.56; -10.74 4.56 9.10; -11.86 1.55 6.02; -10.40 2.75 7.53; -11.76 1.53 9.08; -12.93 6.97 6.04; -11.46 8.18 7.51; -12.81 6.98 9.11; -8.57 2.16 6.05; -7.25 3.33 7.69; -8.72 2.09 9.12; -9.67 7.58 6.00; -8.29 0.30 7.57; -9.75 7.58 9.09"}, "run_times": ["structure search with the learned potential PET-MAD and D3 (300 atoms): 761 s on 16 vCPUs (Intel Xeon).", "r²SCAN+rVV10 relaxation of the stack in our DFT code (258 atoms): 3,409 s on 32 vCPUs (AMD EPYC).", "r²SCAN+rVV10 gating of the stack with frozen ions in our DFT code (258 atoms): 737 s on 32 vCPUs (AMD EPYC).", "r²SCAN+rVV10 gating of the stack with relaxed ions in our DFT code (258 atoms): 4,007 s on 60 vCPUs (Intel Xeon).", "r²SCAN+rVV10 dielectric response of the bulk crystal in our DFT code (12 atoms): 39 s on 16 vCPUs (AMD EPYC)."]}